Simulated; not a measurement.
{"formula": "Lu(SeO3)F", "space_group": "P2_1/c", "property": "large polarons", "method": {"name": "r²SCAN, by Fröhlich's model and Feynman's solution of it, from the band masses, the Born charges and the vibrations at Γ", "program": "dft", "known_error": "In our tests on six simple semiconductors and halides, the electrons' coupling lay within 20% of the value that follows from measurements in five (listed by Devreese, arXiv:cond-mat/0004497) and was half of it in CuCl (whose measured phonon we took from memory), and holes, edges of d or f bands and compounds of Pb, Bi or Po weren't tested."}, "notes": ["Spin–orbit coupling is left out. Where an edge is made of the levels of Se, other than s levels, it can change that carrier's mass severalfold, and the other values change with the mass.", "Masses are in electron masses, at the polar phonons' energy from each band edge, and α is the Fröhlich coupling. The model leaves out short-range forces, which can trap a carrier whatever its α.", "Here k is in the reciprocal vectors of the cell that is given.", "The remaining notes are on the crystal's structure and ground state.", "The gap in r²SCAN is typically 20 to 30% too narrow, by our tests."], "structure": {"cell": {"a": 6.493, "b": 6.845, "c": 7.071, "beta": 98.32}, "sites": [["Lu", "4e", 0.137, 0.1407, 0.3255], ["Se", "4e", 0.3538, 0.6195, 0.2897], ["O", "4e", 0.1746, 0.0302, 0.6476], ["O", "4e", 0.1773, 0.6923, 0.7788], ["O", "4e", 0.4813, 0.1853, 0.3619], ["F", "4e", 0.1625, 0.119, 0.0259]], "relaxed_in": "r²SCAN", "starting_structure": "a calculated one from the Materials Project"}, "values": {"electron_frohlich_coupling": 4.21, "electron_polaron_binding_meV": 226, "electron_polaron_mass_m_e": 4.8, "hole_frohlich_coupling": 6.16, "hole_polaron_binding_meV": null, "hole_polaron_mass_m_e": null, "mean_longitudinal_polar_phonon_meV": 51}, "ground_state": {"method": "r²SCAN", "program": "dft", "energy_above_hull_meV_per_atom": 6, "magnetic_order": "none"}, "notes_on_the_results": {"notes": ["ε∞ is 3.48 and ε₀ is 10.8, and 1/ε∞ − 1/ε₀, as a mean over directions, is 0.194. The longitudinal polar modes that screen most lie between 18 and 104 meV. One mean stands for them only roughly.", "Electrons, at the zone-boundary point k = (0, 0.5, 0.5): the conductivity mass is 1.6, and α uses ⟨√m⟩² = 1.6, over 2 bands. Summed over the polar modes, α is 4.21, and with a mean phonon of 50 meV the length √(ħ/2mω) is 6.9 Å. The polaron is bound by 226 meV, and its mass is 4.8. With the band's anisotropy, the coupling adds to the polaron's mass, to first order, as α = 4.71 would in a round band. The bands' mixing, which is left out, would make the polaron heavier. By direction and band, the masses run from about 0.79 to 4.5 or more, so one mass stands for them only roughly. The band is no ellipsoid, and by a rough estimate its warping could change the polaron's mass by a tenth to a fifth.", "Holes, at a point near k = (0.2, 0, −0.16): the conductivity mass is 2.9, and α uses ⟨√m⟩² = 3.5. Summed over the polar modes, α is 6.16, and with a mean phonon of 51 meV the length √(ħ/2mω) is 4.6 Å. The polaron is bound by 354 meV, and its mass is 39. With the band's anisotropy, the coupling adds to the polaron's mass, to first order, as α = 8.62 would in a round band. By direction and band, the masses run from about 1.0 to 9.9 or more, so one mass stands for them only roughly. The polaron's binding and mass count as no value, since so strongly coupled a carrier may well trap itself and hop, which a large polaron's model doesn't describe.", "Each band within 0.12 eV of an edge is calculated out to 0.4 Å⁻¹ from it, and interpolated smoothly between the calculated directions. The conductivity mass is from the carriers' mean squared speed in those bands, by Boltzmann's weights. Their kT is set to two fifths of the phonons' energy, so that a parabolic band's current would be carried at that energy.", "For the coupling and the range of masses, a band is taken as a parabola in each direction, which understates α and the polaron's mass where it flattens further out. Where it doesn't reach the phonons' energy, the parabola is fitted where it comes nearest to that, and is rough. In the coupling, a split-off band counts by its Boltzmann factor at 300 K, or is left out if it's over 0.04 eV away and flat in some direction. A polaron's mass is the conductivity mass times the factor that Feynman's whole solution gives for the ellipsoid that best fits its band."]}, "run_times": {"this_property": ["r²SCAN DFPT Γ-point phonons, permittivity and Born charges with their ground state (24 atoms, 36 k-points, further k-points of its own for the field's response): 4.8 min on 16 vCPUs (Intel Xeon).", "r²SCAN single point with band energies, 2 runs (24 atoms, 36 k-points): 23 s (bands at 197 k-points) and 41 s (bands at 105 k-points) on 16 vCPUs (Intel Xeon).", "r²SCAN single point with band energies, 4 runs (24 atoms, 36 k-points): from 28 s to 44 s (both of those: bands at 10 k-points) on 4 vCPUs (Intel Xeon), summing to 2.2 min.", "Together these used 1.7 vCPU-hours."]}}